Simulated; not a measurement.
{"formula": "Y2Ag3BiS6", "space_group": "C2/m", "property": "electric field gradients and quadrupole couplings", "method": {"name": "r²SCAN", "program": "dft", "known_error": "In our tests on 74 crystals, 83 quadrupole couplings of various elements lay typically 10% from the measured ones, and within 25% four times in five, though small ones can be far off."}, "notes": ["The gradients are for atoms at rest. Vzz is the tensor's principal value of largest size. A coupling is the size of eQVzz/h, for the isotope's tabulated quadrupole moment Q (Stone, IAEA, INDC(NDS)-0833, 2021, and for Bi arXiv:2503.19488). A site's number counts its element's sites in the structure's order. The gradients are calculated with harder PAW data than usual, which can change the gradients at elements other than Bi by about a tenth.", "Spin–orbit coupling is left out, which can move the gradients at and beside Bi. In our tests it moved some heavy elements' by next to nothing, and Bi's in Bi₂Se₃ by over half.", "The remaining notes are on the crystal's structure and ground state.", "r²SCAN puts Cu's and Ag's filled d levels too high, so such a compound's gap is typically 0.6 to 1.1 eV too narrow, and can close.", "With spin–orbit coupling a gap in r²SCAN is usually too narrow, so it needn't be nearer the real one than the gap without."], "values": {"sites": {"Ag1": {"Vzz_1e21_V_per_m2": -0.76, "asymmetry": 0.3}, "Ag2": {"Vzz_1e21_V_per_m2": 0.84, "asymmetry": 0.3}, "Y": {"Vzz_1e21_V_per_m2": 2.35, "asymmetry": 0.16}, "Bi": {"Vzz_1e21_V_per_m2": 2.34, "asymmetry": 0.71, "Vzz_axis": "at 44° to its shortest bond (to S)", "isotope": "209Bi", "quadrupole_coupling_size_MHz": 23.9, "highest_NQR_line_MHz": 3.81}, "S1": {"Vzz_1e21_V_per_m2": 6.06, "asymmetry": 0.14, "isotope": "33S", "quadrupole_coupling_size_MHz": 10.2, "highest_NQR_line_MHz": 5.1}, "S2": {"Vzz_1e21_V_per_m2": -0.74, "asymmetry": 0.64, "isotope": "33S", "quadrupole_coupling_size_MHz": 1.24, "highest_NQR_line_MHz": 0.663}, "S3": {"Vzz_1e21_V_per_m2": -5.91, "asymmetry": 0.11, "isotope": "33S", "quadrupole_coupling_size_MHz": 9.92, "highest_NQR_line_MHz": 4.97}}}, "structure": {"cell": {"a": 17.015, "b": 4.011, "c": 7.764, "beta": 100.13}, "sites": [["Ag", "2a", 0, 0, 0], ["Ag", "4i", 0.3302, 0, 0.6794], ["Y", "4i", 0.3328, 0, 0.1698], ["Bi", "2c", 0, 0, 0.5], ["S", "4i", 0.1672, 0, 0.5866], ["S", "4i", 0.1691, 0, 0.0744], ["S", "4i", 0.4981, 0, 0.2437]], "relaxed_in": "r²SCAN", "starting_structure": "a calculated one from the Alexandria database"}, "ground_state": {"method": "r²SCAN", "program": "dft", "energy_above_hull_meV_per_atom": 29, "magnetic_order": "none"}, "notes_on_the_results": {"notes": ["By Löwdin's projections, Bi's p orbital along the axis of Vzz holds 0.71 electrons, and the two across it 0.72 each on average. These counts move charge from anions to cations, so they compare only between sites with like neighbours, and to about 0.03 electron. In our tests an imbalance of under 0.2 electron followed the gradient poorly."]}, "run_times": {"this_property": ["r²SCAN single point with electric field gradients (12 atoms, 162 k-points, 800 eV cutoff): 48 s on 4 vCPUs (AMD EPYC).", "r²SCAN single point (12 atoms, 162 k-points): 27 s on 4 vCPUs (AMD EPYC).", "Together these used 5.0 vCPU-minutes."]}}